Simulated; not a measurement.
{"formula": "CdIn4As4Se", "space_group": "R3m", "property": "Bader charges", "method": {"name": "r²SCAN+rVV10, with Bader's analysis of the density", "program": "our DFT code", "known_error": "In our tests on over 100 crystals, our DFT code's and VASP's mean charges of an element differed by 0.01 e in the median, and by about 0.3 e at most, in perchlorates, where our DFT code's match a calculation with all the electrons."}, "notes": ["Sites are numbered by element in the order of the structure's list, and are given only where an element's atoms differ by 0.05 e or more.", "A Bader charge is not an oxidation state: in a salt it's usually smaller, and in an alloy it also counts how the atoms share the space.", "Our own script averages the atoms' charges, and gives any maximum of the density on a bond between two like atoms of a non-metal or metalloid to those atoms."], "caution": "The crystal's structure or ground state is in some doubt; see the notes after the results.", "values": {"mean_charges_e": {"Cd": 0.72, "In": 0.86, "As": -0.83, "Se": -0.83}, "charges_of_unlike_sites_e": {"In1": 0.84, "In2": 0.84, "In3": 0.91, "In4": 0.84}, "mean_basin_volumes_Å3": {"Cd": 22.9, "In": 23.3, "As": 32.9, "Se": 34.4}}, "structure": {"cell": {"a": 4.3, "c": 52.848}, "sites": [["Cd", "3a", 0, 0, 0], ["In", "3a", 0, 0, 0.1983], ["In", "3a", 0, 0, 0.3986], ["In", "3a", 0, 0, 0.5978], ["In", "3a", 0, 0, 0.7984], ["As", "3a", 0, 0, 0.049], ["As", "3a", 0, 0, 0.2484], ["As", "3a", 0, 0, 0.4488], ["As", "3a", 0, 0, 0.8486], ["Se", "3a", 0, 0, 0.6474]], "relaxed_in": "r²SCAN+rVV10", "starting_structure": "a calculated one, made by putting other elements into a structure from the Materials Project or the Crystallography Open Database and relaxing it with the learned potential PET-OMat"}, "ground_state": {"method": "r²SCAN+rVV10", "program": "our DFT code", "energy_above_hull_meV_per_atom": 8, "magnetic_order": "none"}, "notes_on_the_results": {"notes": ["The remaining notes are on the crystal's structure and ground state.", "In r²SCAN+rVV10, a gap as narrow as this crystal's is often half the real one, or less."]}, "run_times": {"this_property": ["Our DFT code, r²SCAN+rVV10 single point with Bader charges (10 atoms, 169 k-points): 39 s on 4 vCPUs (AMD EPYC)."]}}